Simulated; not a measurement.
{"formula": "AgZnCo2F8", "space_group": "Cmmm", "property": "magnetic ground state among collinear orders", "method": {"name": "r²SCAN+U (U = 2.3 eV on Co)", "program": "dft", "known_error": "On oxides and halides with a U in our tests, it told rightly whether a magnet has a net moment or is an antiferromagnet in 158 of 184, missed measured ordered moments by 0.3 μB on average, and gave an order to 10 of 11 that really have none. Its competing phases and elements may have used one too. Put on one zero, their energies agreed within 0.13 meV per atom in nine of ten, but about one magnetic run in fifty ended in another state."}, "notes": ["The moments are spins alone, and a site's is that within a sphere whose radius is about 0.4 of its atom's shortest bond.", "A label such as F1 counts that element's sites, in the structure's order."], "caution": "Some of these results are doubtful; see the notes after them.", "values": {"magnetic_order": "antiferromagnetic", "kind_of_order_is_decided_in_this_method": true, "net_moment_μB_per_formula_unit": 0.0, "site_moments_μB": {"Ag": [0.52, -0.52], "Co": [2.64, -2.64], "F1": [0.13, -0.13, 0.05, -0.05], "F2": [0.05, -0.05], "F3": [0.06, -0.06, 0.0]}, "list_of_orders": [{"order": "spins opposed in none of the Co–Co pairs at 3.15 Å, all at 3.38 Å, half of the Ag–Co pairs at 3.77 Å and half of the Ag–Ag pairs at 4.77 Å", "energy_meV_per_magnetic_atom": -59}, {"order": "the ground state's order (spins opposed in none of the Co–Co pairs at 3.15 Å, none at 3.38 Å, half of the Ag–Co pairs at 3.77 Å and half of the Ag–Ag pairs at 4.77 Å)", "energy_meV_per_magnetic_atom": -55}, {"order": "spins opposed in all of the Co–Co pairs at 3.15 Å, none at 3.38 Å, half of the Ag–Co pairs at 3.77 Å and all of the Ag–Ag pairs at 4.77 Å", "energy_meV_per_magnetic_atom": -9.4}, {"order": "parallel spins", "energy_meV_per_magnetic_atom": 0}, {"order": "Ag opposed to Co (spins opposed in none of the Co–Co pairs at 3.15 Å, none at 3.38 Å, all of the Ag–Co pairs at 3.77 Å and none of the Ag–Ag pairs at 4.77 Å)", "energy_meV_per_magnetic_atom": 10.5}]}, "structure": {"cell": {"a": 6.71, "b": 6.651, "c": 6.611}, "sites": [["Ag", "2a", 0, 0, 0], ["Zn", "2d", 0, 0, 0.5], ["Co", "4l", 0, 0.5, 0.2594], ["F", "4i", 0, 0.3155, 0], ["F", "4j", 0, 0.3037, 0.5], ["F", "8o", 0.206, 0, 0.2743]], "relaxed_in": "r²SCAN+U (U = 2.3 eV on Co)", "starting_structure": "a calculated one from the Alexandria database"}, "ground_state": {"method": "r²SCAN+U", "program": "dft", "energy_above_hull_meV_per_atom": 30}, "notes_on_the_results": {"notes": ["By their coarse meshes of k-points, the list's energies can be several meV off.", "Spins are parallel out to 3.43 Å, and opposed in half of the Ag–Co pairs at 3.74 Å and in half at 3.77 Å. The spins form (110) layers 2.4 Å apart, two up and two down.", "This is the lowest state found from 19 collinear starts. The list's distances and energies, per Ag or Co atom, are from rougher runs with fewer k-points, on the structure relaxed from parallel spins. With the two compared states relaxed and with the full k-points, this state lies 62 meV per Ag or Co atom below parallel spins. The order that is lowest in the list was relaxed too, and ended clearly higher. The list leaves out further states, from −8.5 up. In the list, the state at +10.5 is a metal.", "In its magnetic order, a distortion shifts atoms by up to 0.01 Å, which is averaged out in the structure that is given.", "The electrons with a U may settle in several states, and this is the lowest that a search found in this cell.", "The crystal has moments on Ag, which has no U, and in our tests on such compounds the gap in r²SCAN+U was typically a third of HSE06's."]}}